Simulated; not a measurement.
{"property": "core-level binding energies and their shifts (XPS)", "surface": "bare Ru(0001)", "species": "W(CO)6 (hexacarbonyltungsten), adsorbed whole. Its W is bonded to 2 Ru of the surface; 1 of its C is bonded to 2 Ru of the surface; 2 of its C are each bonded to 3 Ru of the surface; 3 of its O are each bonded to 1 Ru of the surface.", "structure_from": "r²SCAN+rVV10 in our DFT code relaxed it, after a search with a learned potential. It's the lowest structure found in which the adsorbate stays whole, but the search also met a lower product of a reaction. In that functional it lies at -3.93 eV from the clean slab and the free adsorbate.", "series": ["Core levels after adsorption of compounds of W on bare Ru(0001), changing the ligands", "Core levels after adsorption of W(CO)6 on the close-packed faces of bare metals, changing the metal", "Core levels after adsorption of W(CO)6 on the metals, nitrides and oxides that meet in selective deposition, changing the surface", "Core levels after adsorption of W(CO)6 on Ru(0001), changing how the surface is ended"], "slab": "The slab was cut from the bulk crystal, with 4 atomic layers. The lowest 2 are held at the bulk's places. Here its cell has 64 Ru, W, 6 C and 6 O in all, on 1.01 nm², which makes 0.99 of the added species per nm².", "definition": "A binding energy is the energy that takes one electron out of that atom's core shell, with the other electrons relaxed and the nuclei held, as in the main line of an X-ray photoelectron spectrum (XPS). It counts from the Fermi level. For a shift from a gas, the clean face's work function is added. A shift is this line less the other, so that a positive one is a higher binding energy. Its initial-state part is the change in the depth of the shell's Kohn–Sham level without a hole, and its final-state part is the rest, which is negative where the hole is better screened. Satellites, multiplets and vibrations are left out.", "method": "Plane-wave PAW DFT in VASP 6.6.1, in r²SCAN, RPBE and PBEsol, all on that one structure, with a cutoff of 450 eV, real-space projectors, Gaussian smearing of 0.15 eV, a shifted 3×3 mesh, and the Coulomb kernel cut off across the vacuum. The PAW files are Ru, W_sv_GW, C and O. Each energy is the difference of two self-consistent total energies, with and without the hole (ΔSCF). The hole is spherical and has no spin, and the rest of the core is frozen. The runs have no spin. The electron goes to the Fermi level. Our own classical correction, for a charge and its mirror image with the calculated dipole, takes out the repulsion of the hole's periodic images. Charges are Bader's, from critic2, and count the hole's own. They're only a rough guide to a shift, since a hole makes its atom's basin swell, and the border between two atoms of one element moves easily. So a species' gain of Bader electrons overstates what the hole draws from the slab, most of all where its atom is bonded to the surface. A bond here is a distance within about 0.4 Å of the sum of two covalent radii.", "scale": "The calculation gives only differences, so each functional is made to match one measured line of each element, which no shift depends on: W 4f7/2 at 31.4 eV from the Fermi level in tungsten (as given by the X-Ray Data Booklet); O 1s at 539.9 eV in H2O gas (as given by Ozaki et al., 2016); C 1s at 290.84 eV in CH4 gas (as given by Wang and Chong, 2025); Ru 3d5/2 at 280 eV from the Fermi level in ruthenium (as given by the X-Ray Data Booklet).", "known_errors": "Our lab check was on faces of metals, clean and with atoms or small molecules. r²SCAN missed 19 measured shifts of the substrate's own top atoms by 0.07 eV on average, or 20% of their mean size (RPBE by 0.06 eV and PBEsol by 0.06 eV), and by 0.1 at most, and had the right sign in 15 of the 15 of 0.2 eV or more. It missed 34 binding energies by 0.20 eV on average, or 0.05% (RPBE by 0.26 eV and PBEsol by 0.27 eV), and by 0.7 at most. In a change of those from one species or surface to another it missed by 0.29 eV, or 23% of the changes' mean size. That met our own marks. It had no case like this one, with such a species on this sort of substrate, so these values' errors may be larger. A transition metal's own line in a compound is less sure: r²SCAN missed 6 measured shifts of Ti, Cr, Fe and Co between gases by 0.45 eV on average, or 18% (HSE06 by 0.30 eV). The scale of W is set in a metallic crystal, and carries over to other materials less well. On such scales r²SCAN's binding energies of gases were off from measurements by -0.1 to +0.1 eV for Sn, -1.2 to -0.3 eV for Ti, -1.1 to -0.3 eV for Cr, +0.3 to +0.4 eV for Fe and +0.2 to +0.9 eV for Co (at most 0.3%), and no other element was tested. A distance between such a line and another element's has that error too, and shifts between like compounds should be surer. On the molecules by which we chose the PAW files, r²SCAN's shifts differed on average from those of all-electron PySCF, whose whole core relaxes, by 0.07 eV for W (1%; 4 molecules; 0.03 eV in the final-state part alone), 0.03 eV for O (2%; 8 molecules; 0.05 eV in the final-state part alone), 0.05 eV for C (1%; 10 molecules; 0.03 eV in the final-state part alone) and 0.34 eV for Ru (5%; 3 molecules; 0.07 eV in the final-state part alone). In tests on Al, Cu or Ru, a line moved by 0.02 eV on average and 0.07 at most with the holes twice as far apart, at the same coverage (6 holes, in PBEsol); by 0.01 eV on average and 0.02 at most with a finer k-mesh (6 holes, in PBEsol); by 0.04 eV on average and 0.14 at most with a cutoff of 600 eV and exact projectors (6 holes, in r²SCAN). At the top of a tall species the holes' distance moved one by 0.11 eV. No thicker slab of a metal was tested. No shift of a surface species from a free molecule was checked against measurements, and such a one also has the error of the face's vacuum level. The lines are for this coverage, and include the field of the species in the other cells. In three PBEsol tests outside metals, a quarter of the coverage moved a line by 0.14 to 0.37 eV, or 14 to 27% of the species' change to the vacuum level. A line also depends on its structure: bonds 0.02 Å shorter moved one molecule's Hf 4f by 0.22 eV.", "substrate": {"about": "Its own lines are of a hole in a supercell of 96 atoms of the bulk crystal, at the slab's calculated lattice. The scales' crystals have lattices of their own, so even a pure metal's line can differ a little from the one that sets its scale.", "binding_energy_eV": {"Ru 3d5/2": {"r²SCAN": 279.99, "RPBE": 280.0, "PBEsol": 279.99}}, "clean_face's_work_function_eV": {"r²SCAN": 5.05, "RPBE": 4.87, "PBEsol": 5.17}, "work_function_with_the_species_in_r²SCAN_eV": 5.31}, "lines": [{"line": "W 4f7/2", "atom": "W1", "which_is": "W in W(CO)6, bonded to 6 C, and to 2 Ru of the surface", "atoms_like_it_with_itself": 1, "bond_lengths_ang": {"C": [2.0, 2.01, 2.04, 2.14, 2.29, 2.4], "surface Ru": [2.71, 2.75]}, "height_over_the_clean_face's_outermost_heavy_atom_ang": 2.4, "binding_energy_eV": {"r²SCAN": 31.33, "RPBE": 31.35, "PBEsol": 31.31}, "in_r²SCAN": {"bader_charge_without_and_with_the_hole_e": [1.49, 1.14], "species'_gain_of_bader_electrons_with_the_hole": 0.99, "correction_for_the_hole's_images_already_included_eV": -0.01}}, {"line": "O 1s", "atom": "O2", "which_is": "O in W(CO)6, bonded to C, and to Ru of the surface", "atoms_like_it_with_itself": 3, "bond_lengths_ang": {"C": [1.24], "surface Ru": [2.2]}, "height_over_the_clean_face's_outermost_heavy_atom_ang": 2.1, "binding_energy_eV": {"r²SCAN": 530.81, "RPBE": 530.82, "PBEsol": 530.96}, "in_r²SCAN": {"bader_charge_without_and_with_the_hole_e": [-1.13, -0.76], "species'_gain_of_bader_electrons_with_the_hole": 0.88, "range_of_the_like_atoms'_initial-state_shifts_from_this_one_eV": [-0.17, 0.26], "correction_for_the_hole's_images_already_included_eV": 0.0}}, {"line": "C 1s", "atom": "C3", "which_is": "C in W(CO)6, bonded to O and W, and to 3 Ru of the surface", "atoms_like_it_with_itself": 2, "bond_lengths_ang": {"O": [1.25], "W": [2.4], "surface Ru": [2.05, 2.1, 2.22]}, "height_over_the_clean_face's_outermost_heavy_atom_ang": 1.5, "binding_energy_eV": {"r²SCAN": 285.05, "RPBE": 285.07, "PBEsol": 285.28}, "in_r²SCAN": {"bader_charge_without_and_with_the_hole_e": [0.35, -0.33], "species'_gain_of_bader_electrons_with_the_hole": 1.13, "range_of_the_like_atoms'_initial-state_shifts_from_this_one_eV": [0.0, 0.18], "correction_for_the_hole's_images_already_included_eV": 0.0}}, {"line": "C 1s", "atom": "C4", "which_is": "C in W(CO)6, bonded to O and W, and to 2 Ru of the surface", "atoms_like_it_with_itself": 1, "bond_lengths_ang": {"O": [1.21], "W": [2.14], "surface Ru": [1.99, 2.6]}, "height_over_the_clean_face's_outermost_heavy_atom_ang": 1.8, "binding_energy_eV": {"r²SCAN": 285.4, "RPBE": 285.34, "PBEsol": 285.54}, "in_r²SCAN": {"bader_charge_without_and_with_the_hole_e": [0.55, -0.14], "species'_gain_of_bader_electrons_with_the_hole": 1.05, "correction_for_the_hole's_images_already_included_eV": 0.0}}, {"line": "O 1s", "atom": "O5", "which_is": "O in W(CO)6, bonded to C", "atoms_like_it_with_itself": 3, "bond_lengths_ang": {"C": [1.14]}, "height_over_the_clean_face's_outermost_heavy_atom_ang": 4.2, "doubt": "The hole draws much of an electron from the slab, although it lies over 4 Å above the surface. That state may be weak in a spectrum, whose main line would then lie higher.", "binding_energy_eV": {"r²SCAN": 532.29, "RPBE": 532.24, "PBEsol": 532.31}, "in_r²SCAN": {"bader_charge_without_and_with_the_hole_e": [-1.12, -0.72], "species'_gain_of_bader_electrons_with_the_hole": 0.88, "range_of_the_like_atoms'_initial-state_shifts_from_this_one_eV": [-0.04, 0.28], "correction_for_the_hole's_images_already_included_eV": -0.02}}, {"line": "C 1s", "atom": "C6", "which_is": "C in W(CO)6, bonded to O and W", "atoms_like_it_with_itself": 3, "bond_lengths_ang": {"O": [1.14], "W": [2.01]}, "height_over_the_clean_face's_outermost_heavy_atom_ang": 3.5, "binding_energy_eV": {"r²SCAN": 285.76, "RPBE": 285.6, "PBEsol": 285.8}, "in_r²SCAN": {"bader_charge_without_and_with_the_hole_e": [0.87, 0.19], "species'_gain_of_bader_electrons_with_the_hole": 0.93, "range_of_the_like_atoms'_initial-state_shifts_from_this_one_eV": [-0.03, 0.14], "correction_for_the_hole's_images_already_included_eV": 0.0}}, {"line": "Ru 3d5/2", "atom": "Ru7", "which_is": "surface Ru bonded to 9 Ru, and to 2 C and W of the species", "atoms_like_it_with_itself": 1, "bond_lengths_ang": {"Ru": "2.64 to 2.78", "species C": [2.1, 2.36], "species W": [2.75]}, "height_over_the_clean_face's_outermost_heavy_atom_ang": 0.1, "binding_energy_eV": {"r²SCAN": 279.77, "RPBE": 279.79, "PBEsol": 279.79}, "shifts": [{"from": "the substrate's own line", "eV": {"r²SCAN": -0.22, "RPBE": -0.2, "PBEsol": -0.2}, "initial-state_part_in_r²SCAN_eV": -0.25, "final-state_part_in_r²SCAN_eV": 0.03}], "in_r²SCAN": {"bader_charge_without_and_with_the_hole_e": [0.1, -0.2], "correction_for_the_hole's_images_already_included_eV": 0.0}}, {"line": "Ru 3d5/2", "atom": "Ru8", "which_is": "surface Ru bonded to 9 Ru, and to O and C of the species", "atoms_like_it_with_itself": 3, "bond_lengths_ang": {"Ru": "2.57 to 2.76", "species O": [2.2], "species C": [2.28]}, "height_over_the_clean_face's_outermost_heavy_atom_ang": 0.0, "binding_energy_eV": {"r²SCAN": 279.87, "RPBE": 279.88, "PBEsol": 279.89}, "shifts": [{"from": "the substrate's own line", "eV": {"r²SCAN": -0.12, "RPBE": -0.12, "PBEsol": -0.1}, "initial-state_part_in_r²SCAN_eV": -0.09, "final-state_part_in_r²SCAN_eV": -0.03}], "in_r²SCAN": {"bader_charge_without_and_with_the_hole_e": [0.17, -0.13], "range_of_the_like_atoms'_initial-state_shifts_from_this_one_eV": [-0.08, 0.01], "correction_for_the_hole's_images_already_included_eV": 0.0}}, {"line": "Ru 3d5/2", "atom": "Ru9", "which_is": "surface Ru bonded to 9 Ru, and to C and W of the species", "atoms_like_it_with_itself": 1, "bond_lengths_ang": {"Ru": "2.59 to 2.78", "species C": [1.99], "species W": [2.71]}, "height_over_the_clean_face's_outermost_heavy_atom_ang": 0.0, "binding_energy_eV": {"r²SCAN": 279.68, "RPBE": 279.7, "PBEsol": 279.68}, "shifts": [{"from": "the substrate's own line", "eV": {"r²SCAN": -0.32, "RPBE": -0.3, "PBEsol": -0.31}, "initial-state_part_in_r²SCAN_eV": -0.4, "final-state_part_in_r²SCAN_eV": 0.08}], "in_r²SCAN": {"bader_charge_without_and_with_the_hole_e": [-0.04, -0.34], "correction_for_the_hole's_images_already_included_eV": 0.0}}, {"line": "Ru 3d5/2", "atom": "Ru10", "which_is": "surface Ru bonded to 9 Ru, and to C of the species", "atoms_like_it_with_itself": 2, "bond_lengths_ang": {"Ru": "2.68 to 2.76", "species C": [2.01]}, "height_over_the_clean_face's_outermost_heavy_atom_ang": 0.1, "binding_energy_eV": {"r²SCAN": 279.68, "RPBE": 279.7, "PBEsol": 279.7}, "shifts": [{"from": "the substrate's own line", "eV": {"r²SCAN": -0.31, "RPBE": -0.3, "PBEsol": -0.29}, "initial-state_part_in_r²SCAN_eV": -0.31, "final-state_part_in_r²SCAN_eV": 0.0}], "in_r²SCAN": {"bader_charge_without_and_with_the_hole_e": [0.07, -0.23], "correction_for_the_hole's_images_already_included_eV": 0.0}}], "agreement_of_the_functionals": {"shifts_whose_sign_they_agree_on": 4, "shifts_whose_sign_they_disagree_on": 0, "their_mean_span": "0.02 eV, or 8% of the shifts' mean size"}, "clean_face's_top_atoms'_binding_energies_in_r²SCAN_eV": ["Ru bonded to 9 Ru, 0.0 Å deep: 279.65", "Ru bonded to 12 Ru, 2.0 Å deep: 280.16"], "structure": {"about": "In Å, with z along the outward normal. The atoms with lines are numbered, and the rest of the species and the slab's nearest atoms follow.", "cell_ang": [[10.788, 0.0, 0.0], [-5.394, 9.343, 0.0], [0.0, 0.0, 21.0]], "atoms": ["W1 0.00 0.00 0.00", "O2 -3.09 0.92 -0.26", "C3 0.77 2.08 -0.92", "C4 1.05 -1.77 -0.57", "O5 2.56 0.26 1.82", "C6 1.64 0.17 1.16", "Ru7 -0.65 1.37 -2.30", "Ru8 -3.36 1.38 -2.39", "Ru9 0.76 -1.02 -2.39", "Ru10 -1.95 -0.98 -2.27", "C -0.88 -1.36 1.18", "O -1.38 -2.15 1.83", "O 1.64 -2.77 -0.20", "C -2.12 0.35 -0.77", "C -0.73 1.35 1.34", "O -1.14 2.08 2.12", "O 0.81 3.16 -0.29", "Ru 2.10 1.33 -2.29", "Ru 0.72 3.75 -2.38", "Ru 2.07 -3.34 -2.38", "Ru -4.68 2.14 -4.45", "Ru 2.08 -0.20 -4.47", "Ru -3.31 -0.21 -4.44", "Ru 0.71 -2.56 -4.48", "Ru -1.98 2.13 -4.46", "Ru -0.64 -0.19 -4.48", "Ru -4.69 3.69 -2.41", "Ru 0.72 2.13 -4.47", "Ru -0.67 -3.34 -2.42", "Ru -1.98 -2.54 -4.47", "Ru -3.32 -3.29 -2.41", "Ru -6.05 1.36 -2.41", "Ru 3.47 -0.95 -2.42", "Ru -1.98 3.72 -2.41", "Ru -4.69 -1.01 -2.41", "Ru -1.94 -5.63 -2.41"]}, "run_times": ["the ground state of a slab in VASP, in PBEsol and then RPBE and then r²SCAN (77 atoms): 2,115 s on 16 vCPUs (AMD EPYC).", "a core hole of a slab in VASP, in PBEsol and then RPBE and then r²SCAN, 10 runs (77 atoms): 1,340 to 2,898 s each on 16 vCPUs (AMD EPYC, Intel Xeon)."]}